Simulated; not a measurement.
{"formula": "BaCa3Au", "space_group": "Pm-3m", "property": "plasma frequency and Fermi velocity", "method": {"name": "r²SCAN", "program": "The DFT code and BoltzTraP2 26.3.1", "known_error": "In our tests on 28 metals, its plasma frequencies missed the measured ones by 13% in the median and were mostly too high, most of all in the magnets Fe and FeSn, at 1.7 and 2.6 times the measured."}, "notes": ["BoltzTraP2 interpolated the bands from 56 irreducible k-points. The sums over the Fermi surface are at 300 K, without spin–orbit coupling. The plasma frequency is Drude's, unscreened. All electrons are taken to have one mean free path λ, which isn't calculated. Correlations that make electrons heavier are left out.", "These are the figures of the magnetic order that is given, and can change much with that order.", "The remaining notes are on the crystal's structure and ground state.", "r²SCAN can give a metal moments that are too large, or that the real one lacks, and can choose the wrong order."], "caution": "The crystal's structure or ground state is in some doubt; see the notes after the results.", "structure": {"cell": {"a": 5.899}, "sites": [["Ba", "1a", 0, 0, 0], ["Ca", "3c", 0, 0.5, 0.5], ["Au", "1b", 0.5, 0.5, 0.5]], "relaxed_in": "r²SCAN", "starting_structure": "a calculated one from the Alexandria database"}, "values": {"plasma_frequency_eV": 2.8, "rms_fermi_velocity_1e5_m_per_s": 4.26, "resistivity_times_mean_free_path_1e-16_ohm_m2": 28.2, "spin_polarisation_of_current_percent": 16}, "ground_state": {"method": "r²SCAN", "program": "dft", "energy_above_hull_meV_per_atom": 26, "magnetic_order": "ferromagnetic"}, "notes_on_the_results": {"notes": ["The mean plasma frequency is 2.13 eV for the majority spin and 1.82 eV for the minority spin, which add in squares. In these sums the two spins have 0.38 and 0.30 states per eV and atom, with root-mean-square velocities of 4.34 and 4.17 × 10⁵ m/s. With one relaxation time, the current's spin polarisation is 16%, in favour of the majority spin.", "The remaining notes are on the crystal's structure and ground state.", "The moments vanish in a run with spin–orbit coupling, so the magnetic order that is given may exist only without it."]}, "run_times": {"this_property": ["r²SCAN single point with band energies, 2 runs (5 atoms, 500 k-points, spin-polarised): 24 s (bands at 28 k-points) and 26 s (bands at 56 k-points) on 4 vCPUs (AMD EPYC).", "r²SCAN single point with band energies (5 atoms, 500 k-points, bands at 320 k-points, spin-polarised): 17 s on 16 vCPUs (AMD EPYC).", "BoltzTraP2, band interpolation and Boltzmann transport, 2 runs (5 atoms, 9 bands): 6 s (28 irreducible k-points) and 6 s (56 irreducible k-points) on 4 vCPUs (AMD EPYC).", "Together these used 8.7 vCPU-minutes."]}}